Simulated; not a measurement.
{"formula": "V2Co3Ir3", "space_group": "Pmmm", "property": "magnetocrystalline anisotropy and orbital moments", "method": {"name": "r²SCAN with spin–orbit coupling, in the projected form, by second variation, summed by tetrahedra", "program": "dft", "known_error": "On 20 ferromagnetic metals in our tests, given their measured structures and orders, it had the measured easy direction for 16 and the anisotropy constant within a factor of two for 10, but another order can reverse its sign. r²SCAN has no unique form for spins that can tilt. On 60 random magnets with small cells, in the DFT code but with smearing, older PAW data and coarser k-meshes, the spin–orbit part in its multicollinear form, which we trust less, differed from the projected form's by a median of 21%, and had the other sign for 6. In the projected form, second variation came within 10% of self-consistent runs for 56 of the 58 of those that had both."}, "notes": ["With so heavy an element, second variation can be a third off a self-consistent result.", "The anisotropy is for 0 K, and includes the dipolar energy. We haven't tested the orbital moments against measurements.", "The remaining notes are on the crystal's structure and ground state.", "r²SCAN puts the magnetic metals Cr, Fe and Co too low in energy beside many of their compounds, so one that has been made can seem unstable, most of all where that element is among its competing phases.", "r²SCAN can give a metal moments that are too large, or that the real one lacks, and can choose the wrong order."], "caution": "The crystal's structure or ground state is in some doubt; see the notes after the results.", "values": {"anisotropy_constant_MJ_per_m3": 2.57, "anisotropy_energy_meV_per_magnetic_atom": 0.53, "easy_axis": "a", "hard_axis": "b", "direction_is_clear_of_the_k_point_error": true, "orbital_moments_μB": {"spins along a": {"Co1": 0.087, "Co2": 0.049}, "spins along c": {"Co1": 0.061, "Co2": 0.064}}}, "structure": {"cell": {"a": 3.72, "b": 3.723, "c": 7.226}, "sites": [["V", "2q", 0, 0, 0.2476], ["Co", "1e", 0, 0.5, 0], ["Co", "2t", 0.5, 0.5, 0.2482], ["Ir", "1b", 0.5, 0, 0], ["Ir", "1d", 0.5, 0, 0.5], ["Ir", "1g", 0, 0.5, 0.5]], "relaxed_in": "r²SCAN", "starting_structure": "a calculated one from the Alexandria database"}, "ground_state": {"method": "r²SCAN", "program": "dft", "energy_above_hull_meV_per_atom": 81, "magnetic_order": "antiferromagnetic", "kind_of_order_is_decided_in_this_method": false}, "notes_on_the_results": {"notes": ["In the calculated order, spins are opposed in all of the Co1–Co2 pairs at 2.58 Å and in none of the Co2–Co2 pairs at 3.59 Å. An element's sites are numbered as they come in the structure. The real crystal's pattern can be another.", "Spin–orbit coupling is added to the collinear state by second variation. In r²SCAN the spin moments within atomic spheres are Co1 ±1.57, Co2 ±1.23 μB.", "The easiest direction is a. Spins along c cost 0.53 meV per magnetic atom more, and along b, the hardest, 0.73. The barrier between the first two is K = 2.57 MJ/m³, to within about 0.08 from the k-points and how they are summed.", "In meV per magnetic atom, the energy along c less that along a is made of +0.52 from spin–orbit coupling in second variation with smearing, +0.01 from removing the smearing and +0.00 from the dipolar fields between the atoms (without a sample's shape). Half the change in each element's spin–orbit energy is V −0.02, Co −0.04, Ir +0.54. That splits what two elements cause together equally between them, and would add up to the first part if second order were exact.", "Orbital moments are means over a site's atoms, projected on orthogonalised (Löwdin) atomic orbitals, in second variation, and positive where parallel to the atom's spin.", "The dipolar part is summed over the spin density of the run without spin–orbit coupling. It leaves out each atom's field on itself, taking an atom to be all the points that lie nearest to it.", "In its projected form, r²SCAN sees the spin density only along the direction that is being tested, so a tilt of the spins away from that direction has no exchange field.", "The finest k-mesh has 2,000 points. The directions' energies are summed on it by tetrahedra, which have no smearing but converge more slowly with the k-mesh. The density, the spin and orbital moments and the elements' shares have a Gaussian smearing of 0.1 eV. The PAW data and the cutoff, of 627 eV, are the defaults of the DFT code.", "The remaining notes are on the crystal's structure and ground state.", "The magnetic order is undecided, since the lowest states are too close to rank with confidence."]}, "run_times": {"this_property": ["r²SCAN single point (16 atoms, 250 k-points, spin-polarised): 47 s on 8 vCPUs (Intel Xeon).", "NumPy and SciPy, dipolar sum over the spin density: 6 s on 8 vCPUs (Intel Xeon).", "r²SCAN single point with force-theorem magnetic anisotropy, continued from the converged state (16 atoms, 250 k-points, 2,000-point k-mesh for the non-self-consistent bands, spin-polarised): 9.4 min on 8 vCPUs (Intel Xeon).", "Together these used 83 vCPU-minutes."]}}